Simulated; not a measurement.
{"material": "amorphous Ge₉As₅In₅Se₈₁", "nominal_atomic_percent": {"As": 5.0, "Ge": 9.0, "In": 5.0, "Se": 81.0}, "how_its_cells_were_made": "A learned potential (a NEP) cooled 6 melts of about 100 atoms (starting temperature 1200 K) at 0.7 K/ps, under 0.3 GPa, and another, PET-MAD, annealed them. VASP, in r²SCAN+rVV10 without spin, then relaxed each glass's atoms and volume at 0 K. The melts were cooled under a load, which was chosen to bring six trial glasses near their measured densities. So fast a quench leaves more disorder than a real glass has, and the composition may really crystallise or unmix.", "cell": "Number 1 of 6. One cell's values scatter about the glass's.", "atoms_in_the_cell": {"As": 5, "Ge": 9, "In": 5, "Se": 81}, "structure": {"method": "A learned potential's quench, last relaxed in r²SCAN+rVV10 by our DFT code.", "cubic_cell_side_angstrom": 14.424, "positions_angstrom": {"As": [[11.35, 7.55, 8.74], [6.12, 1.82, 11.64], [14.23, 5.11, 8.91], [11.86, 2.74, 6.31], [9.09, 4.12, 4.41]], "Ge": [[3.17, 5.52, 7.8], [12.64, 7.13, 0.48], [13.23, 0.52, 3.3], [2.23, 2.59, 9.15], [13.01, 3.88, 13.77], [3.67, 10.25, 11.78], [5.68, 8.97, 3.77], [6.58, 10.01, 12.56], [14.26, 10.9, 5.81]], "In": [[8.93, 0.49, 5.55], [10.57, 11.4, 6.54], [8.4, 12.04, 9.09], [6.55, 1.63, 2.07], [7.25, 11.6, 5.24]], "Se": [[1.32, 13.98, 6.84], [13.14, 9.37, 14.28], [1.51, 8.14, 10.13], [13.38, 12.7, 13.64], [5.53, 9.46, 10.51], [4.29, 7.59, 7.82], [8.15, 2.05, 13.03], [5.62, 6.69, 4.53], [2.86, 5.49, 2.83], [4.67, 4.01, 6.74], [6.35, 13.73, 1.0], [0.02, 5.79, 14.08], [12.26, 9.72, 5.57], [8.81, 5.42, 10.93], [6.95, 2.44, 9.46], [11.97, 5.29, 8.07], [13.15, 12.63, 2.71], [2.23, 13.58, 0.75], [9.63, 12.66, 4.42], [7.77, 9.8, 3.23], [6.89, 3.34, 0.15], [1.25, 12.04, 13.69], [7.3, 8.22, 13.99], [11.01, 9.82, 13.42], [0.69, 3.23, 4.69], [3.98, 5.92, 13.76], [6.26, 6.84, 6.77], [4.37, 8.55, 1.82], [13.41, 0.5, 10.56], [2.29, 8.36, 12.33], [13.87, 1.77, 0.02], [12.18, 0.5, 5.42], [11.99, 1.42, 1.45], [12.38, 7.84, 10.91], [12.58, 3.95, 11.43], [8.82, 5.63, 2.49], [4.83, 11.22, 13.61], [2.96, 11.09, 8.47], [2.26, 2.13, 12.74], [9.9, 11.05, 0.7], [3.54, 13.06, 7.49], [8.44, 13.5, 12.67], [3.76, 14.01, 3.63], [10.13, 7.49, 3.12], [2.33, 9.47, 2.5], [9.06, 7.24, 9.42], [3.4, 2.05, 7.13], [1.62, 9.36, 6.17], [2.25, 11.78, 10.65], [4.67, 1.73, 3.88], [6.55, 13.84, 8.9], [6.17, 6.38, 13.03], [10.77, 12.9, 8.62], [4.01, 4.32, 1.13], [13.96, 9.41, 10.16], [10.98, 4.25, 0.49], [12.71, 12.87, 11.39], [9.71, 2.27, 7.25], [12.4, 6.91, 2.85], [6.71, 4.7, 10.15], [11.46, 4.1, 4.35], [10.66, 6.36, 13.86], [1.34, 8.13, 4.19], [10.25, 13.24, 0.03], [8.57, 11.26, 11.76], [5.48, 12.56, 2.86], [8.32, 10.14, 7.3], [3.62, 0.72, 14.07], [2.96, 4.65, 10.04], [4.78, 10.53, 5.28], [14.36, 2.72, 8.49], [0.64, 4.75, 2.88], [11.53, 1.92, 11.0], [8.92, 1.94, 3.25], [2.58, 0.86, 10.74], [6.58, 14.03, 6.23], [14.21, 12.47, 7.65], [0.66, 11.93, 3.8], [5.99, 13.84, 11.37], [1.04, 1.27, 3.42], [1.0, 5.82, 6.89]]}}, "density": {"method": "The volume that VASP's r²SCAN+rVV10 gave after the learned potential's quench.", "known_error": "It was about 4% under the measured density in 32 chalcogenide glasses and films.", "g_per_cm3": 4.43}, "thermal_conductivity": {"method": "Calculated by the harmonic theory of Allen and Feldman, in r²SCAN+rVV10 without spin, by our plane-wave PAW DFT code. That relaxed the cell's atoms again at its volume, to 0.003 eV/Å, and found its force constants by perturbation theory, at 300 eV and Γ. They were interpolated to 4×4×4 wavevectors. The long-ranged forces of the Born charges are left out in this cell, where the filled and empty levels at that k-point, which may be a defect's, lie within 0.5 eV, and the levels there are smeared by 0.05 eV. A mode's diffusivity sums its couplings to the others by the heat flux, and we gave that sum's delta function a Gaussian's standard deviation of 0.37 meV, which is four spacings of the lower half of the modes. The modes have Bose–Einstein statistics, and the structure is frozen at every temperature. Anharmonicity, the long free paths of sound waves, any electrons' heat and a film's interfaces are left out.", "known_error": "It usually reads low, and it failed its check on changes. For about 35 chalcogenide glasses and films at room temperature, it gave a median of about 0.75 of the measured value, and 0.6 to 1.15 for eight in ten. Most bulk selenides read about 0.7, as did Ge₂Sb₂Te₅, the best-measured film, while one laboratory's films and two Te-rich glasses mostly read high. It followed the changes among bulk Ge–Ga–Se glasses, but among like tellurides it did worse than assuming none. Other temperatures are unchecked, and many such glasses soften or crystallise below 600 K.", "at_300_k_w_per_m_k": 0.143, "along_x_y_and_z_at_300_k_w_per_m_k": [0.14, 0.156, 0.132], "by_temperature_w_per_m_k": {"100 K": 0.132, "150 K": 0.138, "200 K": 0.141, "250 K": 0.142, "300 K": 0.143, "400 K": 0.143, "500 K": 0.144, "600 K": 0.144}}, "run_times": ["r²SCAN+rVV10 relaxation, perturbation theory and Allen–Feldman sums in our DFT code (100 atoms): 1,066 s on 16 vCPUs (AMD EPYC)."]}